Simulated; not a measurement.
{"formula": "Ni2HfSn", "space_group": "Fm-3m", "property": "the elastic constants, and the bulk, shear and Young's moduli, in a hybrid", "method": {"name": "small strains in a hybrid, starting from the crystal as relaxed in PBE0", "program": "dft", "run_in": "PBE0", "as_run": ["The DFT code strained the relaxed crystal in PBE0. Its stresses are corrected for a coarse k-mesh by runs of r²SCAN. r²SCAN has next to no gap there, so that correction is rough. With unscreened exchange a metal's shear constants may be further off."], "in_general": "The crystal is strained slightly along each independent direction, in the hybrid that relaxed it and its own magnetic order. Each cell's atoms are relaxed on a coarse k-mesh, and r²SCAN's change of stress on a fine one corrects for that, except in a magnetic or correlated insulator, or where a strain nearly closes r²SCAN's gap. The moduli are Hill's means at 0 K. The DFT code relaxes the crystal and each strained cell's atoms, and gives the stresses. Our own scripts combine them and fit the constants.", "caveats": ["Those differ slightly, which adds to the error of any difference between the runs, and can by itself fail a check."]}, "caution": "Some of these results are doubtful; see the notes after them.", "values": {"bulk_modulus_in_GPa": 169, "shear_modulus_in_GPa": 60, "Young's_modulus_in_GPa": 160}, "structure": {"cell": {"a": 6.229}, "sites": [["Ni", "8c", 0.25, 0.25, 0.25], ["Hf", "4a", 0, 0, 0], ["Sn", "4b", 0.5, 0.5, 0.5]], "relaxed_in": "PBE0", "starting_structure": "a measured one from the Crystallography Open Database"}, "notes_on_the_results": {"notes": ["The DFT code strained the relaxed crystal in PBE0. Its stresses are corrected for a coarse k-mesh by runs of r²SCAN. r²SCAN has next to no gap there, so that correction is rough. With unscreened exchange a metal's shear constants may be further off.", "Elastic constants in GPa (atoms relaxed under strains of about 2%): C₁₁ = 210, C₁₂ = 149, C₄₄ = 92.5.", "A polycrystal, by Hill's mean: bulk modulus 169 GPa, shear modulus 59.5 GPa, Young's modulus 160 GPa, Poisson's ratio 0.34.", "With 512 k-points on the coarse mesh in place of 343, the bulk and shear moduli are 169 and 63.1 GPa, and single strains' stiffnesses move by up to 16%.", "Held at the hybrid's lattice and not its own, and with its atoms relaxed, r²SCAN gives a bulk modulus of 169 GPa and a shear modulus of 56.1 GPa."], "on_the_method": {"caveats": ["With 512 k-points on the coarse mesh in place of 343, the bulk and shear moduli are 169 and 63.1 GPa, and single strains' stiffnesses move by up to 16%."]}}, "run_times": {"this_calculation": ["r²SCAN relaxation in a fixed cell for the elastic constants, 3 runs (4 atoms, 17×17×17 k-mesh): from 4 s (1 step) to 34 s (3 steps) on 16 vCPUs (AMD EPYC), summing to 64 s.", "PBE0 relaxation in a fixed cell for the elastic constants, 2 runs (4 atoms, 7×7×7 k-mesh, 3 steps): 85 s to 4.2 min each on 16 vCPUs.", "r²SCAN single point for the elastic constants, 4 runs (4 atoms): from 7 s (7×7×7 k-mesh) to 9 s (8×8×8 k-mesh) on 4 vCPUs (Intel Xeon), summing to 33 s.", "r²SCAN single point for the elastic constants, 2 runs (4 atoms, 17×17×17 k-mesh): 60 to 62 s each on 4 vCPUs (Intel Xeon).", "PBE0 single point for the elastic constants, 2 runs (4 atoms, 8×8×8 k-mesh): 46 s to 2.2 min each on 16 vCPUs.", "Together these used 2.8 vCPU-hours."]}}